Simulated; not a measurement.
{"formula": "Cu2ZnGeSe2S2", "space_group": "Pmn2_1", "property": "point defect", "of": {"defect": "interstitial H"}, "method": {"name": "r²SCAN supercell at one k-point, searched from several starting structures in PBEsol, corrected for its size, and set against HSE06's band edges", "program": "VASP 6.6.1, with our DFT code for the band edges and the permittivity, and pydefect 0.10.1 for the correction"}, "notes": ["Charges from +1 to −1 were calculated, in a supercell of 64 atoms whose images lie 12.0 Å apart. There, at one mean-value k-point, away from Γ, VASP relaxed 14 defect structures with PBEsol, and then, with r²SCAN, the best at each charge that the defect held. A relaxation stops, often at its first step in the second functional, once it is predicted to gain under 4 meV more in the first or 8 meV in the second, and that gain is counted. One that runs out of steps may have up to 50 meV left. The size correction (after Kumagai and Oba) uses a static permittivity of 10.4 to 11.2 by axis.", "H₂ is taken as no richer than at 1000 K and 1 bar, and all else is at 0 K. Steam and hydrogen's other gaseous compounds are counted only as solids at 0 K, so in a crystal that hydrogen reduces easily the true formation energy is higher.", "Only its likeliest places were calculated, so a lower one may have been missed. Only the nearest neighbours are listed, so longer bonds may be left out.", "The remaining notes are on the crystal's structure and ground state.", "r²SCAN puts Cu's and Ag's filled d levels too high, so such a compound's gap is typically 0.6 to 1.1 eV too narrow, and can close."], "caution": "The crystal's structure or ground state is in some doubt; see the notes after the results.", "values": {"host_band_gap_eV": 1.45, "stable_charges": [1, -1], "transition_levels": [{"charges": "+1/-1", "above_valence_band_eV": 0.91, "below_conduction_band_eV": 0.55}], "formation_energy_with_fermi_level_at_valence_band_top_eV": {"+1": 1.09, "-1": 2.9}, "formation_energy_with_fermi_level_in_mid_gap_eV": 1.82, "growth_for_these_energies": {"favours_the_defect": "most", "chemical_potentials_from_elements_at_0_K_eV": {"H": -0.71}, "in_equilibrium_with": ["H₂ gas at 1000 K and 1 bar"]}}, "structure": {"cell": {"a": 7.672, "b": 6.646, "c": 6.309}, "sites": [["Cu", "4b", 0.249, 0.1895, 0], ["Zn", "2a", 0, 0.3541, 0.485], ["Ge", "2a", 0, 0.6616, 0.9889], ["Se", "4b", 0.2479, 0.8385, 0.1195], ["S", "2a", 0, 0.3431, 0.1126], ["S", "2a", 0, 0.6768, 0.6288]], "relaxed_in": "r²SCAN", "starting_structure": "a calculated one from the Materials Project"}, "ground_state": {"method": "r²SCAN", "program": "our DFT code", "energy_above_hull_meV_per_atom": 7, "magnetic_order": "none"}, "notes_on_the_results": {"notes": ["Aligned by the mean electrostatic potential, HSE06's valence-band top lies 0.63 eV below r²SCAN's, and its conduction-band bottom 0.19 eV above r²SCAN's, whose gap is 0.64 eV with the supercell's settings. Unless it is said below, a deep level stays put while those edges move, so its depth changes by that edge's shift.", "The level (+1/−1) takes more than one electron at once (negative U), and there the charge 0 lies 0.53 eV higher by a hydrogen-like estimate.", "At a charge of +1, it has 1 S at 1.40 Å, and one Cu atom has moved 0.8 Å away from it. At a charge of −1, it has 1 S at 1.38 Å, and one S atom has moved 0.8 Å towards it.", "H is bonded at −1 as it is at +1, so it isn't a hydride there, and the two electrons are on the host.", "The remaining notes are on the crystal's structure and ground state.", "Learned potentials relaxed some other structures of this formula and put them higher, and DFT didn't calculate them, so one may still be lower."], "on_the_method": {"known_error": "This sort of defect wasn't checked systematically, but donors' levels deeper than 0.1 eV were 0.4 eV from measured ones on average, and anion vacancies' 0.6 eV; formation energies were 0.5 eV off for Schottky and Frenkel pairs, nearly all in halides, and a like calculation of neutral oxygen vacancies was 0.8 eV off."}}, "run_times": {"this_property": ["Our DFT code, r²SCAN single point (16 atoms, 36 k-points): 24 s on 4 vCPUs (Intel Xeon Platinum 8488C).", "Our DFT code, HSE06 single point (16 atoms, 54 k-points): 2.1 min on 16 vCPUs (Intel Xeon).", "Our DFT code, r²SCAN single point with band energies (16 atoms, 64 k-points, bands at 4 k-points): 47 s on 4 vCPUs (Intel Xeon Platinum 8259CL).", "Our DFT code, r²SCAN DFPT Γ-point phonons, permittivity and Born charges with their ground state (16 atoms, 120 k-points, further k-points of its own for the field's response): 3.0 min on 16 vCPUs (AMD EPYC).", "pydefect, finite-size charge corrections, 14 runs: 2 to 3 s each on 4 vCPUs, summing to 32 s.", "Its runs, timed or not, include those on the perfect crystal, and any on an element, but not those behind its hull of competing phases."]}}